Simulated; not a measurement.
{"formula": "NaCa2CeO4", "space_group": "I4/mmm", "property": "effective masses", "method": {"name": "r²SCAN+U without spin–orbit coupling or phonons, as the bare bands' conductivity masses, averaged over each edge's carriers at 300 K", "program": "The DFT code and BoltzTraP2 26.3.1"}, "notes": ["A carrier's mass is the harmonic mean over directions.", "The distance to the next band is the least at one k-point, among the states within 0.1 eV of the edge.", "The masses are averaged over magnetic domains.", "The moments are held in their order, which a real crystal may have lost at 300 K. Another order, even of nearly the same energy, can halve or double a heavy mass.", "Values are capped at 50 mₑ. A heavier mass is only rough, and the interpolation's noise can make it far too light.", "These masses can depend strongly on the U, and with the same U two codes differed by a quarter in one of our tests. Real carriers in such a crystal may hop as small polarons, which are left out.", "The remaining notes are on the crystal's structure and ground state.", "In our tests on UO₂, CeO₂ and CeF₃, the gap in r²SCAN+U was about 1 to 3 eV too narrow (against the measured gaps in Chen and Kaltsoyannis, J. Phys. Chem. C 126, 11426, 2022; Lukens et al., Chemical Science, 2023; and Itoh et al., Journal of Luminescence, 2009).", "r²SCAN+U can choose the wrong magnetic order, or give one to a crystal that really has none."], "caution": "Some of these results are doubtful; see the notes after them.", "values": {"electron_mass_mₑ": 0.76, "electron_masses_by_direction_mₑ": {"in the ab plane": 0.9, "along c": 0.58}, "electron_density_of_states_mass_mₑ": 1.3, "effective_density_of_conduction_states_at_300_K_per_cm3": 3.8e+19, "distance_to_the_next_conduction_band_of_its_spin_eV": 0.0, "hole_mass_mₑ": "over 50", "hole_masses_by_direction_mₑ": {"in the ab plane": "over 50", "along c": "over 50"}, "hole_density_of_states_mass_mₑ": 28, "effective_density_of_valence_states_at_300_K_per_cm3": 3.8e+21, "distance_to_the_next_valence_band_of_its_spin_eV": 2.91}, "structure": {"cell": {"a": 4.823, "c": 9.928}, "sites": [["Na", "2a", 0, 0, 0], ["Ca", "4d", 0, 0.5, 0.25], ["Ce", "2b", 0, 0, 0.5], ["O", "4c", 0, 0.5, 0], ["O", "4e", 0, 0, 0.2614]], "relaxed_in": "r²SCAN+U (U = 1 eV on Ce)", "starting_structure": "a calculated one from the Alexandria database"}, "ground_state": {"method": "r²SCAN+U", "program": "dft", "energy_above_hull_meV_per_atom": 24, "magnetic_order": "antiferromagnetic", "kind_of_order_is_decided_in_this_method": false}, "notes_on_the_results": {"notes": ["Two bands of one spin meet at the conduction bottom, to within 5 meV.", "Holes: 250 mₑ in the ab plane and 60 along c, with a harmonic mean of 120. Their density-of-states mass, with all bands and valleys, is 28.2 mₑ. At the edge's own wavevector, the next band of its spin lies 2.96 eV lower. Among the states within 0.1 eV of the edge, that vertical distance falls to about 2.91 eV.", "The gap of these bands, 1.03 eV, is well under HSE06's, 2.50, so their edges may be other states than the real ones, or have other shapes.", "The conduction band may be cerium's 4f, which r²SCAN misplaces.", "The magnetic cell is twice as large as the crystal's primitive cell. That folds the bands, so the next band can be the same one, brought from another wavevector.", "The remaining notes are on the crystal's structure and ground state.", "The magnetic order is undecided, since the lowest states are too close to rank with confidence.", "The gap depends on the order: in r²SCAN+U and on the same k-points, another state, with a net moment of 1.0 μB per formula unit, has a gap that is 0.10 eV narrower."], "on_the_method": {"known_error": "We have no test on magnets or on bands as narrow as its holes', whose masses depend strongly on the functional and the U, and whose real carriers often hop as small polarons."}}, "run_times": {"this_property": ["r²SCAN+U single point with band energies, 7 runs (16 atoms, 216 k-points, spin-polarised): from 36 s (bands at 1 k-point) to 2.0 min (bands at 320 k-points) on 16 vCPUs (Intel Xeon), summing to 8.5 min.", "BoltzTraP2, band interpolation and Boltzmann transport (16 atoms, 6 bands, 439 irreducible k-points): 14 s on 4 vCPUs (Intel Xeon).", "Together these used 2.3 vCPU-hours."]}}